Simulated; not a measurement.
{"material": "amorphous SiO₂/largely crystalline HfO₂ with an oxide layer of 50% Gd and 50% Tm", "family": "dipole layers between amorphous silica and largely crystalline hafnia", "design": {"dopant": "Tm", "codopant": "Gd", "share": 50}, "added_cations_1e14_per_cm2": {"Gd": 3.63, "Tm": 3.63}, "method": "Learned potentials made this structure. NEP89 quenched the two films, and PET-MAD relaxed them, and then, with every mass set to 25 u, melted the middle of the stack at 5000 K, held it at 3200 K for 4.5 ps, cooled it to 1400 K in 9 ps and then to 100 K, and relaxed it. r²SCAN in VASP at 420 eV (PAW, Γ point, dipole correction) then relaxed it for up to 12 steps, towards 0.12 eV/Å. Atoms tagged 0 stayed where the potentials put them, and those tagged 2 moved as one body. A threshold shift is the vacuum step of a blank, which is the same stack with a layer of HfO₂, less this stack's. The learned potential is poor for open 4f shells, so it melted Y in place of Gd, and only the DFT relaxation tells the two apart. There Gd is trivalent, with its 4f electrons held in the core, so their levels are left out of the gap. The learned potential is poor for open 4f shells, so it melted Lu in place of Tm, and only the DFT relaxation tells the two apart. There Tm is trivalent, with its 4f electrons held in the core, so their levels are left out of the gap. Our DFT code has no PAW file of Eu, Gd or Yb with 4f in the core, so VASP calculated these cells. The undoped ones are our DFT code's.", "check_against_measurements": "This method missed its check: for six elements, differences between mean shifts were 0.32 V off, where 0.25 was allowed and predicting no change gives 0.44. That supports a large change's direction, and not its size. The other quantities are unchecked. Measured with Gd alone, in other stacks: about −0.35 V from a cap of unknown dose, though +0.11 V without the gate's silicon overlayer (Caraveo-Frescas et al., Applied Physics Letters, 2012). No measured shift was compared for Tm.", "limits": "There is no silicon channel, gate metal or fixed charge, and the layer was put at the interface by hand. The potentials have no explicit long-range electrostatics. PET-MAD's energies favour large dipoles more than r²SCAN's do, so it probably exaggerates differences between layers. The slab's free faces can set its gap. The melt's height is fixed by an assumed volume for each oxide, which the added thickness mostly repeats.", "note": "This is one small glass. Its step scatters from glass to glass by 0.6 to 1.2 V, depending on the layer, so only the mean of many is a prediction. A state's shares are of its weight inside VASP's PAW spheres, and another division would give other shares.", "caution": "Some of these results are doubtful; see the notes after them.", "zero_of_the_shifts": "The blank only adds HfO₂ to HfO₂, which should shift nothing, yet its vacuum step lies 0.26 ± 0.05 V from that of the stack with no layer, for an unknown cause. So the zero of these shifts is unsure by about that much, and those from the blank were mostly more negative than the measured ones.", "threshold_shift_of_all_cells_V": {"mean": -0.281, "standard_error": 0.082, "cells": 128, "mean_from_the_stack_with_no_layer": -0.016}, "r2SCAN": {"vacuum_step_hafnia_less_silica_eV": 0.13, "slab_gap_eV": 4.326, "highest_filled_state_shares": {"Si": 0.0, "O": 0.95, "Hf": 0.05, "Tm": 0.0, "Gd": 0.0}, "lowest_empty_state_shares": {"Si": 0.26, "O": 0.54, "Hf": 0.0, "Tm": 0.18, "Gd": 0.02}, "threshold_shift_V": -2.435, "largest_force_left_eV_per_angstrom": 0.095, "dopants": {"Gd": {"effective_coordination_number": 5.61, "oxygen_bond_angstrom": 2.272, "share_of_its_oxygens_on_Si": 0.47, "share_of_its_oxygens_on_Hf": 0.53}, "Tm": {"effective_coordination_number": 5.25, "oxygen_bond_angstrom": 2.172, "share_of_its_oxygens_on_Si": 0.48, "share_of_its_oxygens_on_Hf": 0.48}}, "Si_O_Si_bridges": 42, "oxygens_on_one_Si": 12, "O_O_bonds": 0}, "structure_from_the_learned_potentials": {"cell_angstrom": [10.5, 10.5, 29.0], "elements": "Si O Si Si Si O O Si O O Si O O O O O Si O Si O O O O Si O Si Si O O O O Si O O O Si Si Si O O O Si Si Si Si O Si O O O O O O Si O O Si O O O O O O O O O Si O O Si O O Hf Hf O O O O Hf O Hf O O O O O O O Hf O O O O Hf Hf O O O Hf Hf O O Hf Hf O O O Hf O O O O O O O Hf Hf O Hf O O O O O O O O Hf O Hf O Hf Hf O O Hf O Hf O Hf O Hf Hf O O O O Tm O O Gd O O Gd O Tm Gd Tm O O Tm O Gd O", "tags": "00010100000110000111010101100011010000111011011010101100001101001110101121222121112211121121222212212221221122112221221111221112121121122122111111111111111111111111", "positions_angstrom": [[4.517, 4.554, 6.058], [3.075, 4.313, 6.752], [4.161, 9.939, 6.076], [5.788, 8.549, 11.69], [8.043, 7.101, 6.141], [3.991, 0.697, 10.162], [4.951, 3.144, 5.402], [3.866, 0.668, 8.556], [1.1, 3.578, 8.418], [8.564, 9.489, 8.507], [5.426, 1.963, 6.419], [0.224, 8.021, 16.338], [8.536, 3.089, 12.85], [9.339, 2.092, 8.147], [1.422, 2.11, 6.311], [8.844, 5.83, 5.545], [1.598, 0.598, 6.892], [4.357, 8.871, 10.927], [3.311, 1.086, 13.753], [7.045, 8.794, 10.63], [9.036, 8.365, 6.203], [7.341, 5.254, 11.637], [6.899, 2.22, 6.984], [0.218, 4.386, 15.018], [2.257, 0.732, 8.37], [5.84, 5.601, 11.174], [8.595, 8.902, 10.061], [7.51, 6.721, 7.639], [4.508, 1.939, 7.773], [8.569, 0.456, 6.25], [3.822, 6.252, 15.473], [0.336, 10.364, 11.77], [5.689, 4.797, 7.165], [4.361, 0.986, 14.947], [2.621, 10.382, 5.856], [6.006, 6.187, 7.938], [9.541, 4.578, 6.26], [8.461, 1.982, 6.765], [1.711, 9.943, 10.976], [6.06, 5.869, 9.526], [0.383, 9.764, 13.33], [9.264, 9.726, 7.04], [3.146, 4.847, 15.135], [4.382, 3.693, 12.866], [1.624, 3.633, 6.865], [10.481, 3.484, 16.345], [0.469, 0.32, 14.587], [5.227, 0.574, 5.604], [9.667, 3.91, 10.241], [0.638, 4.596, 6.001], [1.859, 1.116, 14.449], [5.017, 7.252, 7.217], [9.263, 7.445, 10.081], [3.333, 10.088, 11.195], [9.304, 4.631, 7.894], [4.519, 5.859, 5.067], [5.155, 7.275, 5.59], [0.322, 10.137, 7.084], [9.51, 5.424, 14.801], [3.431, 10.303, 12.793], [6.736, 7.377, 5.206], [8.974, 2.753, 18.372], [4.384, 8.617, 5.169], [4.37, 9.854, 7.715], [6.939, 0.938, 15.692], [0.208, 1.499, 11.903], [9.955, 2.452, 13.008], [8.979, 3.137, 5.743], [0.094, 0.048, 16.126], [10.008, 3.449, 8.779], [3.27, 4.625, 13.556], [0.499, 3.535, 13.661], [3.688, 2.944, 22.412], [1.89, 6.637, 19.81], [8.931, 1.534, 21.927], [3.69, 1.572, 23.887], [1.941, 4.062, 22.11], [2.063, 0.01, 18.102], [0.189, 2.948, 22.408], [7.133, 2.746, 20.165], [5.444, 1.348, 19.765], [5.47, 5.282, 18.031], [5.437, 1.534, 21.926], [3.686, 6.832, 23.858], [8.785, 0.12, 18.017], [0.201, 7.854, 20.305], [7.199, 0.206, 20.04], [1.943, 9.319, 22.098], [5.454, 6.492, 19.867], [3.704, 0.225, 20.036], [7.189, 4.393, 23.931], [1.975, 5.412, 18.002], [3.685, 4.39, 23.933], [0.192, 8.202, 22.379], [5.437, 5.54, 23.496], [8.937, 4.059, 22.116], [9.522, 9.875, 10.979], [3.694, 9.628, 23.917], [8.941, 0.278, 23.504], [0.207, 9.479, 17.912], [5.436, 4.06, 22.121], [0.191, 4.392, 23.925], [7.191, 8.199, 22.383], [3.641, 3.988, 18.473], [0.188, 6.832, 23.85], [5.434, 6.787, 21.904], [1.934, 2.815, 18.364], [9.01, 6.653, 19.791], [5.446, 9.317, 22.101], [1.941, 6.792, 21.9], [0.161, 0.161, 19.743], [3.744, 2.743, 20.187], [7.186, 1.574, 23.888], [0.193, 9.63, 23.917], [0.19, 1.573, 23.878], [8.952, 1.295, 19.827], [3.693, 8.2, 22.38], [7.186, 6.832, 23.859], [7.23, 4.024, 18.431], [3.653, 7.959, 20.24], [0.196, 5.377, 19.899], [3.636, 2.28, 12.699], [8.933, 6.789, 21.901], [7.195, 9.629, 23.922], [7.223, 5.441, 19.934], [3.683, 5.415, 19.926], [7.246, 7.962, 20.248], [1.94, 5.54, 23.489], [8.998, 8.091, 18.337], [7.186, 2.946, 22.414], [6.983, 6.328, 15.196], [7.181, 9.243, 18.557], [8.938, 5.54, 23.491], [5.451, 10.449, 18.184], [5.464, 7.905, 18.482], [5.444, 0.278, 23.505], [1.944, 1.536, 21.925], [0.226, 3.964, 18.454], [8.941, 9.317, 22.099], [1.944, 0.278, 23.503], [5.396, 2.726, 18.162], [1.929, 1.294, 19.75], [3.718, 9.284, 18.534], [8.914, 5.396, 18.002], [1.561, 5.286, 15.296], [9.745, 1.372, 14.271], [3.65, 3.752, 16.215], [5.499, 6.905, 16.534], [7.056, 8.571, 16.555], [0.188, 2.685, 20.234], [8.791, 6.987, 16.292], [6.051, 9.224, 13.1], [7.37, 3.571, 16.361], [8.806, 1.704, 16.34], [4.817, 4.387, 11.45], [2.124, 7.21, 16.442], [5.752, 9.776, 15.158], [5.545, 2.539, 15.902], [1.915, 8.062, 18.357], [5.475, 6.949, 11.92], [8.505, 5.605, 9.901], [5.617, 3.586, 13.908], [7.559, 4.694, 13.911], [3.917, 8.623, 16.502]]}, "structure_after_r2SCAN": {"cell_angstrom": [10.5, 10.5, 29.0], "elements": "Si O Si Si Si O O Si O O Si O O O O O Si O Si O O O O Si O Si Si O O O O Si O O O Si Si Si O O O Si Si Si Si O Si O O O O O O Si O O Si O O O O O O O O O Si O O Si O O Hf Hf O O O O Hf O Hf O O O O O O O Hf O O O O Hf Hf O O O Hf Hf O O Hf Hf O O O Hf O O O O O O O Hf Hf O Hf O O O O O O O O Hf O Hf O Hf Hf O O Hf O Hf O Hf O Hf Hf O O O O Tm O O Gd O O Gd O Tm Gd Tm O O Tm O Gd O", "tags": "00010100000110000111010101100011010000111011011010101100001101001110101121222121112211121121222212212221221122112221221111221112121121122122111111111111111111111111", "positions_angstrom": [[4.517, 4.554, 6.058], [3.075, 4.313, 6.752], [4.161, 9.939, 6.076], [5.883, 8.576, 11.638], [8.043, 7.101, 6.141], [4.04, 0.742, 10.148], [4.951, 3.144, 5.402], [3.866, 0.668, 8.556], [1.1, 3.578, 8.418], [8.564, 9.489, 8.507], [5.426, 1.963, 6.419], [0.453, 8.322, 16.222], [8.683, 3.247, 12.777], [9.339, 2.092, 8.147], [1.422, 2.11, 6.311], [8.844, 5.83, 5.545], [1.598, 0.598, 6.892], [4.46, 8.929, 10.875], [3.457, 1.199, 13.684], [7.161, 8.701, 10.584], [9.036, 8.365, 6.203], [7.419, 5.384, 11.615], [6.899, 2.22, 6.984], [0.413, 4.632, 14.866], [2.257, 0.732, 8.37], [5.909, 5.669, 11.158], [8.706, 8.915, 10.052], [7.51, 6.721, 7.639], [4.508, 1.939, 7.773], [8.569, 0.456, 6.25], [4.037, 6.506, 15.266], [0.421, 10.463, 11.734], [5.689, 4.797, 7.165], [4.504, 1.194, 14.878], [2.621, 10.382, 5.856], [6.006, 6.187, 7.938], [9.541, 4.578, 6.26], [8.461, 1.982, 6.765], [1.807, 9.992, 10.984], [6.09, 5.918, 9.515], [0.476, 9.906, 13.301], [9.264, 9.726, 7.04], [3.335, 5.096, 15.004], [4.507, 3.757, 12.788], [1.624, 3.633, 6.865], [10.684, 3.768, 16.22], [0.612, 0.488, 14.534], [5.227, 0.574, 5.604], [9.689, 3.929, 10.235], [0.638, 4.596, 6.001], [2.001, 1.266, 14.342], [5.017, 7.252, 7.217], [9.453, 7.497, 10.004], [3.428, 10.126, 11.198], [9.304, 4.631, 7.894], [4.519, 5.859, 5.067], [5.155, 7.275, 5.59], [0.322, 10.137, 7.084], [9.703, 5.664, 14.642], [3.581, 10.361, 12.789], [6.736, 7.377, 5.206], [9.163, 3.09, 18.25], [4.384, 8.617, 5.169], [4.37, 9.854, 7.715], [7.13, 1.206, 15.529], [0.311, 1.604, 11.804], [10.111, 2.623, 12.903], [8.979, 3.137, 5.743], [0.268, 0.297, 16.084], [10.008, 3.449, 8.779], [3.407, 4.722, 13.45], [0.665, 3.724, 13.528], [3.904, 3.299, 22.246], [2.103, 6.972, 19.663], [9.147, 1.888, 21.761], [3.906, 1.927, 23.721], [2.156, 4.417, 21.944], [2.265, 0.317, 17.998], [0.405, 3.303, 22.242], [7.344, 3.092, 20.023], [5.649, 1.675, 19.633], [5.662, 5.598, 17.919], [5.652, 1.889, 21.76], [3.902, 7.187, 23.692], [8.978, 0.426, 17.935], [0.42, 8.224, 20.119], [7.387, 0.55, 19.904], [2.159, 9.674, 21.932], [5.656, 6.834, 19.729], [3.922, 0.569, 19.878], [7.404, 4.748, 23.765], [2.197, 5.737, 17.863], [3.901, 4.745, 23.766], [0.407, 8.557, 22.212], [5.652, 5.895, 23.33], [9.153, 4.414, 21.95], [9.603, 9.929, 10.96], [3.91, 9.983, 23.75], [9.157, 0.633, 23.338], [0.429, 9.748, 17.877], [5.652, 4.415, 21.954], [0.406, 4.748, 23.759], [7.407, 8.554, 22.217], [3.836, 4.327, 18.362], [0.403, 7.187, 23.684], [5.65, 7.142, 21.738], [2.138, 3.151, 18.242], [9.218, 6.981, 19.646], [5.661, 9.672, 21.935], [2.156, 7.147, 21.734], [0.368, 0.523, 19.611], [3.946, 3.086, 20.051], [7.401, 1.929, 23.722], [0.408, 9.985, 23.75], [0.406, 1.928, 23.712], [9.146, 1.632, 19.692], [3.908, 8.555, 22.214], [7.401, 7.188, 23.693], [7.431, 4.353, 18.31], [3.865, 8.308, 20.09], [0.407, 5.732, 19.731], [3.768, 2.348, 12.584], [9.148, 7.144, 21.735], [7.411, 9.984, 23.756], [7.431, 5.79, 19.774], [3.884, 5.768, 19.79], [7.46, 8.304, 20.101], [2.156, 5.895, 23.323], [9.205, 8.403, 18.206], [7.402, 3.301, 22.247], [7.148, 6.623, 15.051], [7.387, 9.573, 18.429], [9.154, 5.895, 23.325], [5.662, 10.784, 18.029], [5.669, 8.238, 18.353], [5.659, 0.633, 23.339], [2.16, 1.891, 21.759], [0.423, 4.284, 18.324], [9.156, 9.672, 21.933], [2.16, 0.633, 23.336], [5.595, 3.058, 18.065], [2.141, 1.63, 19.609], [3.934, 9.616, 18.398], [9.114, 5.704, 17.866], [1.751, 5.547, 15.142], [9.927, 1.564, 14.181], [3.845, 4.048, 16.126], [5.684, 7.183, 16.409], [7.274, 8.853, 16.454], [0.388, 3.035, 20.081], [9.005, 7.29, 16.139], [6.217, 9.332, 12.979], [7.509, 3.863, 16.224], [9.0, 1.972, 16.24], [4.934, 4.413, 11.361], [2.34, 7.5, 16.289], [5.961, 9.995, 15.024], [5.686, 2.732, 15.864], [2.15, 8.378, 18.208], [5.491, 6.998, 11.91], [8.587, 5.68, 9.9], [5.736, 3.69, 13.831], [7.691, 4.849, 13.924], [4.132, 8.9, 16.367]]}, "notes_on_the_results": {"known_limit": "Where our DFT code holds a lanthanide's 4f shell in the core, it uses pslibrary's PAW files with an added f projector. That projector was set by agreement with VASP, so a repeat in VASP isn't wholly independent. "}, "run_times": ["melt and quench of 2 cells with the learned potential PET-MAD, 64 runs (164 atoms): 3,252 to 5,712 s each on 4 vCPUs (AMD EPYC, Intel Xeon).", "r²SCAN relaxation in VASP, 128 runs (164 atoms): 1,380 to 11,804 s each on 16 vCPUs (AMD EPYC, Intel Xeon).", "HSE06 single point in VASP, 4 runs (164 atoms): 1,364 to 2,276 s each on 16 vCPUs (AMD EPYC)."]}